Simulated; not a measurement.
{"material": "amorphous Si₇₄B₁₄Al₁₂ oxide", "nominal_atomic_percent": {"Al": 4.18, "B": 4.88, "O": 65.16, "Si": 25.78}, "how_its_cells_were_made": "The learned potential PET-MAD-S 1.6 cooled 6 melts of about 100 atoms (starting temperature 4300 to 4500 K) at 120 K/ps, with its pressure corrected to DFT's, to 45% of their starting temperature, and then to 300 K in a few ps. VASP, in r²SCAN+rVV10 without spin, then relaxed each glass's atoms and volume at 0 K. Springs kept the hot anions from pairing. So fast a quench leaves more disorder than a real glass has, and the composition may really crystallise or unmix.", "cell": "Number 1 of 6. One cell's values scatter about the glass's.", "atoms_in_the_cell": {"Al": 5, "B": 5, "O": 67, "Si": 26}, "structure": {"method": "A learned potential's quench, last relaxed in r²SCAN+rVV10 by our DFT code.", "cubic_cell_side_angstrom": 11.143, "positions_angstrom": {"Al": [[6.93, 5.45, 0.45], [7.78, 5.93, 6.52], [3.13, 3.17, 2.3], [8.97, 8.72, 4.97], [6.17, 8.1, 10.75]], "B": [[2.6, 11.11, 2.24], [10.93, 10.0, 0.71], [9.32, 4.23, 6.31], [5.39, 9.75, 8.56], [5.51, 7.27, 2.17]], "O": [[5.97, 4.17, 10.96], [5.74, 0.92, 0.35], [5.24, 4.69, 8.59], [5.22, 11.04, 2.71], [9.36, 0.8, 3.3], [2.58, 1.24, 1.52], [9.01, 8.82, 9.31], [8.27, 9.54, 3.64], [1.2, 5.6, 10.68], [5.97, 9.4, 0.7], [0.94, 5.84, 4.77], [3.53, 0.87, 7.55], [7.71, 11.04, 1.58], [7.69, 0.14, 9.78], [6.42, 6.91, 3.13], [6.34, 2.22, 9.22], [3.12, 10.03, 5.75], [2.25, 0.01, 3.54], [5.17, 10.88, 9.32], [10.85, 0.66, 6.8], [9.26, 1.87, 10.96], [3.44, 5.49, 5.23], [7.98, 6.74, 7.98], [8.67, 3.36, 3.84], [10.21, 3.32, 1.81], [4.45, 2.4, 3.11], [5.2, 9.94, 7.2], [7.58, 6.9, 10.53], [10.13, 6.61, 9.59], [5.73, 6.78, 0.9], [3.09, 4.48, 1.09], [9.98, 5.51, 3.18], [9.99, 9.78, 1.67], [2.18, 8.55, 3.62], [0.52, 11.14, 0.82], [9.61, 5.53, 5.78], [4.47, 8.05, 2.51], [0.76, 2.45, 0.02], [3.93, 2.66, 9.65], [0.21, 4.71, 8.29], [10.26, 11.12, 9.55], [9.36, 9.69, 6.32], [8.07, 4.21, 6.77], [5.73, 8.57, 9.15], [2.14, 3.81, 3.55], [0.02, 9.12, 10.8], [0.63, 9.89, 5.33], [9.06, 1.89, 8.29], [4.86, 7.8, 5.16], [0.2, 9.41, 8.0], [1.63, 2.46, 8.37], [1.69, 3.76, 6.14], [3.69, 6.22, 10.22], [4.86, 0.73, 5.25], [8.53, 1.42, 5.71], [6.03, 5.82, 5.72], [2.85, 9.93, 1.55], [10.09, 4.25, 10.51], [7.7, 7.5, 5.39], [2.69, 4.84, 8.25], [2.35, 0.63, 10.02], [6.84, 1.59, 3.77], [8.0, 4.84, 1.62], [10.23, 3.22, 6.34], [2.44, 7.18, 1.23], [10.3, 7.73, 4.55], [4.17, 6.78, 7.54]], "Si": [[2.93, 1.63, 8.85], [2.04, 9.88, 4.58], [10.54, 6.18, 4.53], [11.04, 5.31, 9.77], [2.05, 4.68, 4.86], [5.39, 3.45, 9.65], [2.93, 8.4, 2.18], [8.87, 10.56, 2.57], [3.95, 5.67, 8.71], [8.67, 7.23, 9.3], [10.47, 9.53, 9.38], [4.21, 11.0, 6.45], [1.54, 1.06, 0.2], [10.37, 2.95, 0.27], [6.29, 7.18, 4.7], [2.62, 5.81, 0.3], [1.5, 3.92, 7.72], [9.67, 1.76, 6.8], [10.84, 10.19, 6.62], [4.45, 6.44, 6.01], [5.29, 1.2, 3.74], [6.13, 10.85, 1.37], [9.04, 1.0, 9.62], [9.15, 4.27, 2.58], [8.37, 1.78, 4.14], [6.21, 0.78, 9.95]]}}, "density": {"method": "The volume that VASP's r²SCAN+rVV10 gave after the learned potential's quench.", "known_error": "It was 4% from the measured density (root mean square) in 45 oxide glasses and dense films.", "g_per_cm3": 2.39}, "thermal_conductivity": {"method": "Calculated by the harmonic theory of Allen and Feldman, in r²SCAN+rVV10 without spin, by our plane-wave PAW DFT code. That relaxed the cell's atoms again at its volume, to 0.003 eV/Å, and found its force constants by perturbation theory, at 500 eV and Γ. They were interpolated to 4×4×4 wavevectors, with the long-ranged forces of the Born charges. A mode's diffusivity sums its couplings to the others by the heat flux, and we gave that sum's delta function a Gaussian's standard deviation of 1.5 meV, which is four spacings of the lower half of the modes. The modes have Bose–Einstein statistics, and the structure is frozen at every temperature. Anharmonicity, the long free paths of sound waves, any electrons' heat and a film's interfaces are left out.", "known_error": "It usually reads low, and it failed its check on films. For about 55 bulk oxide glasses at room temperature, it gave a median 0.8 of the measured value, and 0.65 to 1.1 for eight in ten. About a quarter of those were measured as diffusivities, which we multiplied by our own heat capacities. For 19 oxide and nitride films the median was 0.8 too, but that range was 0.5 to 1.6, and it predicted the changes between one laboratory's films no better than assuming none. In–Zn and In–Ga–Zn oxides read 0.45 to 0.75, and no oxide of Hf or Zr could be checked. Other temperatures are nearly unchecked, and the cold values can be much lower still, as Si₃N₄'s was at 100 K.", "at_300_k_w_per_m_k": 0.965, "along_x_y_and_z_at_300_k_w_per_m_k": [0.891, 0.88, 1.12], "by_temperature_w_per_m_k": {"100 K": 0.475, "150 K": 0.668, "200 K": 0.801, "250 K": 0.895, "300 K": 0.965, "400 K": 1.06, "500 K": 1.12, "600 K": 1.16}}, "dielectric_response": {"method": "Perturbation theory in r²SCAN+rVV10 by our DFT code, on a shifted 2×2×2 mesh, with the ions' part from the harmonic modes at Γ. One soft mode can dominate that part in a cell.", "known_error": "These weren't themselves checked against measurements. In 356 oxide cells both constants were a median 2% above those of a method in VASP, whose static constant erred by about 25% against measured oxides. That one was 1.6 to 1.8 times too high for five of nine films with much La or Zr, and only 0.4 to 0.6 of the four highest measured constants, those of Nb₂O₅, SrTa₂O₆, LaLuO₃ and a bismuth borate.", "electronic_dielectric_constant": 2.29, "static_dielectric_constant": 4.39, "mean_born_charges_e": {"Al": 2.77, "B": 2.22, "O": -1.63, "Si": 3.23}}, "run_times": ["r²SCAN+rVV10 relaxation, perturbation theory with a field and Allen–Feldman sums in our DFT code (103 atoms): 405 s on 16 vCPUs (AMD EPYC)."]}